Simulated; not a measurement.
{"formula": "BaRh2GaGe", "space_group": "I4mm", "property": "Bader charges", "method": {"name": "r²SCAN, with Bader's analysis of the density", "program": "our DFT code", "known_error": "In our tests on over 100 crystals, our DFT code's and VASP's mean charges of an element differed by 0.01 e in the median, and by about 0.3 e at most, in perchlorates, where our DFT code's match a calculation with all the electrons."}, "notes": ["A Bader charge is not an oxidation state: in a salt it's usually smaller, and in an alloy it also counts how the atoms share the space.", "Our own script averages the atoms' charges, and gives any maximum of the density on a bond between two like atoms of a non-metal or metalloid to those atoms.", "Electrons between the atoms, as in an electride, count as an atom's unless the density has a maximum there."], "structure": {"cell": {"a": 4.294, "c": 11.458}, "sites": [["Ba", "2a", 0, 0, 0], ["Rh", "4b", 0, 0.5, 0.2462], ["Ga", "2a", 0, 0, 0.3505], ["Ge", "2a", 0, 0, 0.6475]], "relaxed_in": "r²SCAN", "starting_structure": "a calculated one from the Open Quantum Materials Database"}, "values": {"mean_charges_e": {"Ba": 1.29, "Rh": -0.65, "Ga": 0.09, "Ge": -0.09}, "mean_basin_volumes_Å3": {"Ba": 25.8, "Rh": 20.6, "Ga": 18.5, "Ge": 20.0}}, "ground_state": {"method": "r²SCAN", "program": "our DFT code", "energy_above_hull_meV_per_atom": 10, "magnetic_order": "none"}, "run_times": {"this_property": ["Our DFT code, r²SCAN single point with Bader charges (5 atoms, 864 k-points): 25 s on 4 vCPUs (AMD EPYC)."]}}